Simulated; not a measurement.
{"formula": "LiGdRhSb", "space_group": "F-43m", "property": "altermagnetism and spin splitting", "method": {"name": "r²SCAN", "program": "dft", "known_error": "Its classing of a given order agreed with a second analysis for all 137 antiferromagnets in our tests, so it is as sure as the calculated order and structure."}, "notes": ["In the calculated order, spins are opposed in half of the Gd–Gd pairs at 4.71 Å and in all at 6.66 Å. The real crystal's pattern can be another.", "The values leave out spin–orbit coupling.", "The remaining notes are on the crystal's structure and ground state.", "r²SCAN can choose the wrong magnetic order, or give one to a crystal that really has none."], "caution": "The crystal's structure or ground state is in some doubt; see the notes after the results.", "values": {"is_altermagnet": false, "largest_spin_moment_within_a_sphere_μB": 7.07}, "structure": {"cell": {"a": 6.657}, "sites": [["Li", "4a", 0, 0, 0], ["Gd", "4c", 0.25, 0.25, 0.25], ["Rh", "4b", 0.5, 0.5, 0.5], ["Sb", "4d", 0.75, 0.75, 0.75]], "relaxed_in": "r²SCAN", "starting_structure": "a calculated one from the Alexandria database"}, "ground_state": {"method": "r²SCAN", "program": "dft", "energy_above_hull_meV_per_atom": 46, "magnetic_order": "antiferromagnetic"}, "notes_on_the_results": {"notes": ["It isn't an altermagnet, since a translation takes one spin's atoms to the other's, which makes the two spins' bands the same at every k-point. None of the orders that were searched is one.", "The remaining notes are on the crystal's structure and ground state.", "Without spin–orbit coupling, a narrow gap in r²SCAN of a compound of Sb, Te, Hg or Tl can be too wide as well as too narrow."]}}